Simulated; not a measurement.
{"formula": "Hf6PtAl2", "space_group": "P-62m", "property": "phonon spectrum", "method": {"name": "harmonic phonons by finite displacements in r²SCAN", "program": "Our DFT code for the forces and phonopy 4.13 for the interpolation, with our own scripts for the force constants and sums", "known_error": "In our tests of r²SCAN, 11 of 136 crystals with a measured structure had an imaginary mode, and in 7 crystals whose lowest mode was at 20i to 73i cm⁻¹, VASP's lay within 9 cm⁻¹ of it."}, "notes": ["The force constants are from frozen waves at 6 distinct wavevectors, on a superlattice that is at least 13 Å across.", "The electrons are smeared by 0.15 eV, which weakens any anomaly that comes from the Fermi surface.", "The zone's boundary is listed only where a wave doubles the cell.", "In a metal an imaginary mode can depend on the functional: in our test on a compound without moments, one of about 70i cm⁻¹ in r²SCAN was a real 75 in PBEsol.", "The k-points can move a metal's low modes far: in our tests a denser mesh raised one by half in one metal, and made a large imaginary one real in another.", "The dispersion's lines are in the reciprocal axes of the conventional cell, and run from Γ up to the wave that doubles the primitive cell. A point with * is interpolated, which is least sure for the lowest branches, and can make a real mode imaginary.", "A negative frequency is an imaginary one.", "The values leave out spin–orbit coupling."], "caution": "Some of these results are doubtful; see the notes after them.", "values": {"has_imaginary_modes": true, "most_imaginary_frequency_cm-1": -39, "most_imaginary_at": "L", "highest_frequency_cm-1": 318, "optical_frequencies_at_gamma_cm-1": [85, 85, 98, 102, 102, 102, 104, 105, 105, 115, 115, 125, 136, 136, 146, 150, 150, 156, 212, 224, 307, 307, 318, 318], "frequencies_at_zone_boundary_cm-1": {"L": [-39, 12, 53, 59, 66, 86, 90, 93, 102, 102, 109, 110, 118, 124, 128, 132, 133, 140, 140, 143, 169, 237, 240, 291, 292, 298, 299], "A": [-34, -34, 31, 55, 84, 84, 90, 98, 98, 100, 109, 109, 122, 122, 126, 131, 131, 137, 141, 141, 173, 231, 245, 294, 294, 296, 296], "M": [47, 56, 58, 67, 82, 90, 92, 99, 101, 104, 106, 116, 116, 121, 123, 131, 131, 147, 148, 150, 150, 217, 221, 309, 313, 314, 317]}, "dispersion_cm-1": {"(ζ, 0, 0)": {"ζ = 0": [0, 0, 0, 85, 85, 98, 102, 102, 102, 104, 105, 105, 115, 115, 125, 136, 136, 146, 150, 150, 156, 212, 224, 307, 307, 318, 318], "ζ = 1/4*": [27, 33, 49, 75, 84, 87, 99, 101, 101, 106, 108, 113, 118, 120, 120, 132, 135, 147, 149, 150, 153, 214, 223, 308, 309, 317, 318], "ζ = 1/2": [47, 56, 58, 67, 82, 90, 92, 99, 101, 104, 106, 116, 116, 121, 123, 131, 131, 147, 148, 150, 150, 217, 221, 309, 313, 314, 317]}, "(ζ, ζ, 0)": {"ζ = 0": [0, 0, 0, 85, 85, 98, 102, 102, 102, 104, 105, 105, 115, 115, 125, 136, 136, 146, 150, 150, 156, 212, 224, 307, 307, 318, 318], "ζ = 1/3*": [56, 56, 62, 72, 78, 78, 97, 97, 103, 103, 108, 119, 119, 120, 120, 130, 130, 145, 149, 150, 150, 219, 219, 310, 313, 313, 317], "ζ = 1/2": [47, 56, 58, 67, 82, 90, 92, 99, 101, 104, 106, 116, 116, 121, 123, 131, 131, 147, 148, 150, 150, 217, 221, 309, 313, 314, 317]}, "(0, 0, ζ)": {"ζ = 0": [0, 0, 0, 85, 85, 98, 102, 102, 102, 104, 105, 105, 115, 115, 125, 136, 136, 146, 150, 150, 156, 212, 224, 307, 307, 318, 318], "ζ = 1/4": [61, 61, 73, 76, 87, 87, 90, 103, 103, 105, 105, 109, 119, 119, 121, 137, 137, 143, 148, 148, 167, 228, 231, 303, 303, 308, 308], "ζ = 1/2": [-34, -34, 31, 55, 84, 84, 90, 98, 98, 100, 109, 109, 122, 122, 126, 131, 131, 137, 141, 141, 173, 231, 245, 294, 294, 296, 296]}}, "density_of_states": {"bin_width_cm-1": 20, "percent_of_modes": [0, 1, 6, 7, 14, 17, 17, 12, 2, 0, 1, 6, 0, 0, 4, 11], "percent_imaginary": 0.8}, "mean_frequency_cm-1": null, "zero_point_energy_meV_per_atom": null, "vibrational_entropy_J_per_K_mol_atoms": null, "isochoric_heat_capacity_J_per_K_mol_atoms": null}, "structure": {"cell": {"a": 7.919, "c": 3.34}, "sites": [["Hf", "3f", 0.3988, 0, 0], ["Hf", "3g", 0.7331, 0, 0.5], ["Pt", "1a", 0, 0, 0], ["Al", "2d", "1/3", "2/3", 0.5]], "relaxed_in": "r²SCAN", "starting_structure": "a calculated one from the Materials Project"}, "ground_state": {"method": "r²SCAN", "program": "our DFT code", "energy_above_hull_meV_per_atom": 0, "magnetic_order": "none"}, "notes_on_the_results": {"notes": ["The imaginary modes weren't calculated again with more k-points, although too few can make one where the bands are steep.", "There are imaginary modes at 2 of the 6 wavevectors that were calculated. The lowest calculated mode is 39i cm⁻¹ at L. It has 99% of its kinetic energy on Hf, and moves the atoms mostly along c. Hf moves furthest. So the crystal, as calculated, would distort at 0 K, unless zero-point motion prevents it. Heat can make such a structure stable, which harmonic phonons can't show.", "The sums over the modes don't count as values, since they need every mode to be real. With every imaginary mode, which is 0.8% of all, taken as a real one of the same size, the sums over the zone give a mean frequency of 145 cm⁻¹, a zero-point energy of 27.0 meV per atom, and at 298 K an entropy of 38.1 and a heat capacity of 23.7 J/(K·mol of atoms). The lowest gap in the spectrum runs from 173 to 212 cm⁻¹."]}, "run_times": {"this_property": ["Our DFT code, r²SCAN single point (9 atoms, 768 k-points): 47 s on 4 vCPUs (AMD EPYC).", "Our DFT code, r²SCAN single point, 39 runs: from 42 s (9 atoms, 768 k-points) to 5.4 min (36 atoms, 192 k-points) on 16 vCPUs (AMD EPYC), summing to 96 min.", "phonopy, phonon spectrum and thermal properties from given force constants (9 atoms): 2 s on 4 vCPUs (AMD EPYC).", "phonopy, phonon density of states from given force constants (9 atoms): 1 s on 4 vCPUs (AMD EPYC).", "phonopy, phonon dispersion from given force constants (9 atoms): 1 s on 4 vCPUs (AMD EPYC).", "Together these used 26 vCPU-hours."]}}